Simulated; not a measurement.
{"formula": "Pt3In7", "space_group": "Im-3m", "property": "surface energy and work function", "of": {"face": "(1 0 0)", "terminations": ["PtIn4, with 2 In at 0.85 Å beneath it as cut", "Pt4In4, with PtIn4 at 1.53 Å beneath it as cut"]}, "method": {"name": "r²SCAN on a slab", "program": "dft", "known_error": "In our r²SCAN tests, work functions were 0.2 eV too low on average and up to 0.7 (37 faces of 16 crystals), and five elements' mean surface energies within 21% of measurement; compounds' are untested."}, "notes": ["The surface stress is rough: in our test on one face of a metal, it went from 0.8 to 1.9 N/m with the mesh and the thickness.", "The slab's two sides differ, so its energy and stress are their means, and any pair of numbers is in the order of the terminations.", "The slab is bare and stoichiometric. A learned potential (PET-OMat) chose its cut and starting positions, from which r²SCAN relaxed it, with its middle held. A reconstruction may have been missed, and no other thickness was tried.", "The values leave out spin–orbit coupling."], "values": {"mean_surface_energy_J_per_m2": 1.15, "work_function_eV": [4.36, 4.37], "mean_tensile_surface_stress_averaged_over_directions_N_per_m": 0.1, "outer_atoms_move_out_from_slab_middle_A": [{"Pt": -0.4, "In": 0.06}, {"Pt": -0.24, "In": -0.01}]}, "structure": {"cell": {"a": 9.506}, "sites": [["Pt", "12e", 0.3455, 0, 0], ["In", "12d", 0.25, 0, 0.5], ["In", "16f", 0.1626, 0.1626, 0.1626]], "relaxed_in": "r²SCAN", "starting_structure": "a measured one from the Crystallography Open Database", "slab": {"atoms": 60, "thickness_A": 14.3, "surface_cell": {"a": 9.51, "b": 9.51, "gamma": 90.0}}}, "ground_state": {"method": "r²SCAN", "program": "dft", "energy_above_hull_meV_per_atom": 11, "magnetic_order": "none"}, "notes_on_the_results": {"notes": ["The cut breaks 17.7 Pt–In (2.79 Å), 8.9 In–In (3.09 to 3.36 Å) and 1.1 Pt–Pt (2.94 Å) bonds per nm², for the two new faces together.", "Another cut of this face gives 1.12 J/m², as the mean of its two sides.", "Another cut of this face gives 1.17 J/m²."]}, "run_times": {"this_property": ["The learned potential PET-OMat, first guess at the structure, which DFT may not use (20 atoms): 15 s on 4 vCPUs (AMD EPYC).", "The learned potential PET-OMat, screening and relaxations of candidate slabs, 3 runs (at most 112 atoms): from 67 s (1 face) to 5.1 min (7 faces) on 16 vCPUs, summing to 8.1 min.", "r²SCAN relaxation in a fixed cell (80 atoms, 9 k-points, cell with vacuum, 5 steps): 32 s on one H100 GPU.", "r²SCAN relaxation in a fixed cell, 5 runs (cell with vacuum): from 2.9 min (40 atoms, 25 k-points, 3 steps) to 26 min (60 atoms, 16 k-points, 8 steps) on 16 vCPUs (AMD EPYC), summing to 64 min.", "r²SCAN single point, 3 runs: from 11 s (40 atoms, 49 k-points, cell with vacuum) to 20 s (20 atoms, 600 k-points) on one H100 GPU, summing to 42 s.", "r²SCAN single point, 6 runs: from 55 s (20 atoms, 490 k-points) to 5.4 min (60 atoms, 36 k-points, cell with vacuum) on 16 vCPUs, summing to 20 min.", "Together these used 25 vCPU-hours and 73 s of an H100.", "These runs were for 6 cuts of its faces together."]}}